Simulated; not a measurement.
{"formula": "CdSiN2", "space_group": "I-42d", "property": "Seebeck coefficient against doping and temperature", "of": {"carriers": "electrons"}, "method": {"name": "Boltzmann equation at a constant relaxation time, on r²SCAN's bands with spin–orbit coupling", "program": "The DFT code and BoltzTraP2 26.3.1"}, "notes": ["BoltzTraP2 interpolated the bands from 160 k-points that symmetry leaves distinct, and misses further points near the edges by about 2 meV.", "Each mass is that of one parabolic band with as many electrons and the same conductivity or Seebeck coefficient.", "The values without an axis are for grains of all orientations side by side.", "While one sign of carrier conducts, the coefficient depends on how the relaxation time changes with energy, and not on its length. The second set of values has scattering in proportion to the density of states, which in doped crystals missed measurements by more, nearly always falling short, and sometimes had the wrong sign.", "The highest power factor is sought among the dopings of 10¹⁷ to 10²¹ per cm³ that give the coefficient the carriers' own sign, and leave the Fermi level within 0.5 eV of the gap.", "Doping only moves the Fermi level in the static crystal's bands, which is crude at 10²¹ per cm³. Phonon drag and polarons are left out, and whether the crystal can be so doped or so heated isn't calculated.", "The remaining notes are on the crystal's structure and ground state.", "The gap in r²SCAN is typically 20 to 30% too narrow, by our tests."], "caution": "Some of these results are doubtful; see the notes after them.", "structure": {"cell": {"a": 4.801, "c": 8.165}, "sites": [["Cd", "4a", 0, 0, 0], ["Si", "4b", 0, 0, 0.5], ["N", "8d", 0.3429, 0.25, 0.125]], "relaxed_in": "r²SCAN", "starting_structure": "a calculated one from the Alexandria database"}, "values": {"net_doping_per_cm3": [1e+18, 1e+19, 1e+20, 1e+21], "seebeck_coefficient_microvolt_per_K": {"300 K": [-347, -164, -47, null], "600 K": [-438, -246, -90, null], "900 K": [-494, -298, -127, null]}, "seebeck_coefficient_with_scattering_by_density_of_states_microvolt_per_K": {"300 K": [-296, -122, -25, null], "600 K": [-386, -196, -53, null], "900 K": [-438, -244, -80, null]}, "seebeck_coefficient_by_axis_microvolt_per_K": {"a": {"300 K": [-348, -164, -47, null], "600 K": [-439, -246, -91, null], "900 K": [-494, -299, -128, null]}, "c": {"300 K": [-346, -163, -46, null], "600 K": [-437, -244, -88, null], "900 K": [-492, -296, -125, null]}}, "conductivity_over_relaxation_time_1e18_per_ohm_m_s": {"300 K": [0.085, 0.84, 7.4, null], "600 K": [0.081, 0.8, 7.3, null], "900 K": [0.077, 0.76, 7.0, null]}, "conductivity_over_relaxation_time_by_axis_1e18_per_ohm_m_s": {"a": {"300 K": [0.086, 0.85, 7.6, null], "600 K": [0.082, 0.81, 7.4, null], "900 K": [0.078, 0.78, 7.2, null]}, "c": {"300 K": [0.083, 0.82, 7.1, null], "600 K": [0.079, 0.77, 6.9, null], "900 K": [0.074, 0.73, 6.7, null]}}, "fermi_level_above_the_conduction_band_bottom_eV": {"300 K": [-0.04, 0.04, 0.22, null], "600 K": [-0.13, 0.0, 0.21, null], "900 K": [-0.25, -0.06, 0.19, null]}, "conductivity_mass_in_electron_masses": {"300 K": [0.33, 0.34, 0.38, null], "600 K": [0.35, 0.35, 0.39, null], "900 K": [0.37, 0.37, 0.4, null]}, "seebeck_mass_in_electron_masses": {"300 K": [0.32, 0.32, 0.34, null], "600 K": [0.33, 0.33, 0.34, null], "900 K": [0.33, 0.34, 0.35, null]}, "highest_power_factor_over_relaxation_time_1e10_W_per_m_K2_s": {"300 K": 2.3, "600 K": 6.3, "900 K": 11}, "doping_at_that_power_factor_per_cm3": {"300 K": 2e+19, "600 K": 4e+19, "900 K": 9e+19}, "seebeck_coefficient_at_that_power_factor_microvolt_per_K": {"300 K": -130, "600 K": -136, "900 K": -134}, "gap_of_these_bands_eV": 2.18}, "ground_state": {"method": "r²SCAN", "program": "dft", "energy_above_hull_meV_per_atom": 23, "magnetic_order": "none"}, "notes_on_the_results": {"notes": ["The bands have a gap of 2.18 eV, against a gap of 2.18 eV without spin–orbit coupling.", "Within 0.3 eV of their bottom, the conduction bands have minima at Γ (one valley).", "A null Seebeck coefficient at one doping is where the Fermi level would lie over 0.5 eV beyond the gap, which wasn't calculated.", "The remaining notes are on the crystal's structure and ground state.", "Another structure of this formula, one from the Materials Project in space group Pna2_1, lies 6 meV per atom below the crystal."], "on_the_method": {"known_error": "In our only tests with gaps over 1 eV in r²SCAN, on three oxides and TiCoSb, whose gaps reach 2.2 eV, it fell short of all 14 measured coefficients, typically by a third."}}, "run_times": {"this_property": ["r²SCAN+SOC single point with band energies, 2 runs (8 atoms, 5×5×5 k-mesh): 10 s (bands at 50 k-points) and 17 s (bands at 134 k-points) on 16 vCPUs (AMD EPYC).", "r²SCAN+SOC single point with band energies (8 atoms, 5×5×5 k-mesh, bands at 16 k-points): 16 s on 4 vCPUs (AMD EPYC).", "BoltzTraP2, band interpolation and Boltzmann transport (8 atoms, 10 bands, 160 irreducible k-points): 9 s on 4 vCPUs (AMD EPYC).", "BoltzTraP2, band interpolation and search for valleys (8 atoms, 10 bands, 160 irreducible k-points): 4 s on 4 vCPUs (AMD EPYC).", "Together these used 9.1 vCPU-minutes."]}}